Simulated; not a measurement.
{"formula": "AgIn3As2S2", "space_group": "P-4m2", "property": "Bader charges", "method": {"name": "r²SCAN+rVV10, with Bader's analysis of the density", "program": "our DFT code", "known_error": "In our tests on over 100 crystals, our DFT code's and VASP's mean charges of an element differed by 0.01 e in the median, and by about 0.3 e at most, in perchlorates, where our DFT code's match a calculation with all the electrons."}, "notes": ["Sites are numbered by element in the order of the structure's list, and are given only where an element's atoms differ by 0.05 e or more.", "A Bader charge is not an oxidation state: in a salt it's usually smaller, and in an alloy it also counts how the atoms share the space.", "Our own script averages the atoms' charges, and gives any maximum of the density on a bond between two like atoms of a non-metal or metalloid to those atoms.", "The remaining notes are on the crystal's structure and ground state.", "r²SCAN+rVV10 puts Cu's and Ag's filled d levels too high, so such a compound's gap is typically 0.6 to 1.1 eV too narrow, and can close."], "structure": {"cell": {"a": 4.205, "c": 11.831}, "sites": [["Ag", "1a", 0, 0, 0], ["In", "1d", 0, 0, 0.5], ["In", "2f", 0.5, 0.5, 0.2386], ["As", "2g", 0, 0.5, 0.3689], ["S", "2g", 0, 0.5, 0.8788]], "relaxed_in": "r²SCAN+rVV10", "starting_structure": "a calculated one, made by putting other elements into a structure from the Materials Project or the Crystallography Open Database and relaxing it with the learned potential PET-OMat"}, "values": {"mean_charges_e": {"Ag": 0.41, "In": 1.01, "As": -0.84, "S": -0.89}, "charges_of_unlike_sites_e": {"In1": 0.84, "In2": 1.1}, "mean_basin_volumes_Å3": {"Ag": 22.7, "In": 21.8, "As": 31.9, "S": 28.6}}, "ground_state": {"method": "r²SCAN+rVV10", "program": "our DFT code", "energy_above_hull_meV_per_atom": 42, "magnetic_order": "none"}, "run_times": {"this_property": ["Our DFT code, r²SCAN+rVV10 single point with Bader charges (8 atoms, 196 k-points): 19 s on 4 vCPUs (AMD EPYC)."]}}